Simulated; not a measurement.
{"formula": "Cs2SiS3", "space_group": "C2/m", "property": "infrared spectrum", "method": {"name": "r²SCAN+rVV10, from the harmonic vibrations at Γ and the Born charges, with the response to a field in r²SCAN", "program": "dft", "known_error": "In our tests of r²SCAN on 200 measured infrared and Raman lines of 41 crystals, half of the frequencies were within 1.6% and nine in ten within 7%, soft ones worst, but no intensity was compared with a measurement."}, "notes": ["By symmetry, the optical modes are 11Ag + 7Bg, seen in Raman spectra alone; and 5Au + 10Bu, seen in infrared spectra alone.", "Only a few kinds of bond are examined in naming a mode's motion, so it may also stretch others.", "The lines are at their harmonic, transverse frequencies. Stability away from Γ wasn't calculated. Intensities are areas, averaged over directions and for a mole of the formula as it's written. A relative one has the largest as 100, and is null where symmetry forbids the line. Brackets give the direction of the field that is absorbed. Only the main shares of the kinetic energy are given.", "The remaining notes are on the crystal's structure and ground state.", "The gap in r²SCAN+rVV10 is typically 20 to 30% too narrow, by our tests."], "caution": "Some of these results are doubtful; see the notes after them.", "values": {"infrared_active_lines": 15, "strongest_line_cm-1": 491, "its_intensity_km_per_mol": 602, "total_intensity_km_per_mol": 1615, "highest_polar_longitudinal_frequency_cm-1": 618, "lines": [{"frequency_cm-1": 28, "symmetry": "Bg", "relative_intensity": null, "raman_active": true, "kinetic_energy": "Cs 67%, S 32%"}, {"frequency_cm-1": 45, "symmetry": "Ag", "relative_intensity": null, "raman_active": true, "kinetic_energy": "Cs 98%"}, {"frequency_cm-1": 45, "symmetry": "Bg", "relative_intensity": null, "raman_active": true, "kinetic_energy": "Cs 86%"}, {"frequency_cm-1": 46, "symmetry": "Au (∥ b)", "relative_intensity": 0, "raman_active": false, "kinetic_energy": "Cs 91%"}, {"frequency_cm-1": 48, "symmetry": "Ag", "relative_intensity": null, "raman_active": true, "kinetic_energy": "Cs 90%"}, {"frequency_cm-1": 52, "symmetry": "Bu (⊥ b)", "relative_intensity": 4, "raman_active": false, "kinetic_energy": "Cs 62%, S 34%"}, {"frequency_cm-1": 60, "symmetry": "Bu (⊥ b)", "relative_intensity": 0, "raman_active": false, "kinetic_energy": "Cs 94%"}, {"frequency_cm-1": 62, "symmetry": "Ag", "relative_intensity": null, "raman_active": true, "kinetic_energy": "Cs 99%"}, {"frequency_cm-1": 65, "symmetry": "Ag", "relative_intensity": null, "raman_active": true, "kinetic_energy": "Cs 97%"}, {"frequency_cm-1": 67, "symmetry": "Bu (⊥ b)", "relative_intensity": 3, "raman_active": false, "kinetic_energy": "Cs 61%, S 32%"}, {"frequency_cm-1": 88, "symmetry": "Bg", "relative_intensity": null, "raman_active": true, "kinetic_energy": "S 70%, Cs 30%", "motion": "turns Si₂S₆ groups"}, {"frequency_cm-1": 92, "symmetry": "Au (∥ b)", "relative_intensity": 13, "raman_active": false, "kinetic_energy": "S 52%, Cs 32%, Si 17%", "motion": "shifts Si₂S₆ groups"}, {"frequency_cm-1": 103, "symmetry": "Bu (⊥ b)", "relative_intensity": 12, "raman_active": false, "kinetic_energy": "S 47%, Cs 36%, Si 17%", "motion": "shifts Si₂S₆ groups"}, {"frequency_cm-1": 104, "symmetry": "Bg", "relative_intensity": null, "raman_active": true, "kinetic_energy": "S 75%", "motion": "turns Si₂S₆ groups"}, {"frequency_cm-1": 119, "symmetry": "Ag", "relative_intensity": null, "raman_active": true, "kinetic_energy": "S 74%", "motion": "turns Si₂S₆ groups"}, {"frequency_cm-1": 125, "symmetry": "Bu (⊥ b)", "relative_intensity": 7, "raman_active": false, "kinetic_energy": "S 86%", "motion": "bends Si₂S₆ groups"}, {"frequency_cm-1": 135, "symmetry": "Au (∥ b)", "relative_intensity": 0, "raman_active": false, "kinetic_energy": "S 92%", "motion": "bends Si₂S₆ groups"}, {"frequency_cm-1": 163, "symmetry": "Bg", "relative_intensity": null, "raman_active": true, "kinetic_energy": "S 97%", "motion": "bends Si₂S₆ groups"}, {"frequency_cm-1": 175, "symmetry": "Ag", "relative_intensity": null, "raman_active": true, "kinetic_energy": "S 88%", "motion": "bends Si₂S₆ groups"}, {"frequency_cm-1": 192, "symmetry": "Au (∥ b)", "relative_intensity": 2, "raman_active": false, "kinetic_energy": "S 91%", "motion": "bends Si₂S₆ groups"}, {"frequency_cm-1": 198, "symmetry": "Ag", "relative_intensity": null, "raman_active": true, "kinetic_energy": "S 80%, Si 19%", "motion": "bends Si₂S₆ groups"}, {"frequency_cm-1": 221, "symmetry": "Bu (⊥ b)", "relative_intensity": 8, "raman_active": false, "kinetic_energy": "S 91%", "motion": "bends Si₂S₆ groups"}, {"frequency_cm-1": 239, "symmetry": "Bu (⊥ b)", "relative_intensity": 1, "raman_active": false, "kinetic_energy": "S 88%", "motion": "bends Si₂S₆ groups"}, {"frequency_cm-1": 240, "symmetry": "Bg", "relative_intensity": null, "raman_active": true, "kinetic_energy": "S 65%, Si 35%", "motion": "bends Si₂S₆ groups"}, {"frequency_cm-1": 276, "symmetry": "Ag", "relative_intensity": null, "raman_active": true, "kinetic_energy": "S 76%, Si 24%", "motion": "bends Si₂S₆ groups"}, {"frequency_cm-1": 347, "symmetry": "Bg", "relative_intensity": null, "raman_active": true, "kinetic_energy": "Si 53%, S 47%", "motion": "stretches Si–S antisymmetrically"}, {"frequency_cm-1": 377, "symmetry": "Bu (⊥ b)", "relative_intensity": 11, "raman_active": false, "kinetic_energy": "S 90%", "motion": "stretches Si–S"}, {"frequency_cm-1": 390, "symmetry": "Ag", "relative_intensity": null, "raman_active": true, "kinetic_energy": "S 98%", "motion": "stretches Si–S symmetrically"}, {"frequency_cm-1": 487, "symmetry": "Au (∥ b)", "relative_intensity": 25, "raman_active": false, "kinetic_energy": "Si 67%, S 33%", "motion": "stretches Si–S"}, {"frequency_cm-1": 491, "symmetry": "Bu (⊥ b)", "relative_intensity": 100, "raman_active": false, "kinetic_energy": "Si 56%, S 44%", "motion": "stretches Si–S"}, {"frequency_cm-1": 555, "symmetry": "Ag", "relative_intensity": null, "raman_active": true, "kinetic_energy": "Si 65%, S 35%", "motion": "stretches Si–S symmetrically"}, {"frequency_cm-1": 585, "symmetry": "Ag", "relative_intensity": null, "raman_active": true, "kinetic_energy": "Si 65%, S 35%", "motion": "stretches Si–S antisymmetrically"}, {"frequency_cm-1": 587, "symmetry": "Bu (⊥ b)", "relative_intensity": 81, "raman_active": false, "kinetic_energy": "Si 65%, S 35%", "motion": "stretches Si–S antisymmetrically"}]}, "structure": {"cell": {"a": 13.57, "b": 7.123, "c": 9.83, "beta": 124.89}, "sites": [["Cs", "4i", 0.0782, 0, 0.3569], ["Cs", "4i", 0.2979, 0, 0.1865], ["Si", "4i", 0.3881, 0, 0.8252], ["S", "4g", 0, 0.2734, 0], ["S", "4i", 0.2186, 0, 0.7796], ["S", "4i", 0.392, 0, 0.6174]], "relaxed_in": "r²SCAN+rVV10", "starting_structure": "a calculated one from the Materials Project"}, "ground_state": {"method": "r²SCAN+rVV10", "program": "dft", "energy_above_hull_meV_per_atom": 0, "magnetic_order": "none"}, "notes_on_the_results": {"notes": ["The second strongest line, at 587 cm⁻¹, is 81% as strong as the strongest, so a small error could make them change places.", "The Born charges, as means over directions and each element's atoms, are 1.32 for Cs, 2.39 for Si and −1.67 for S. A line's dipole needn't follow from the mean Born charges, since their principal values run from 1.27 to 3.27 for Si and from −2.62 to −0.83 for S."]}, "run_times": {"this_property": ["r²SCAN+rVV10 finite-difference Γ-point phonons with their ground state (12 atoms, 30 k-points): 3.8 min on 4 vCPUs (Intel Xeon 6975P-C).", "r²SCAN DFPT permittivity and Born charges with their ground state (12 atoms, 30 k-points, further k-points of its own for the field's response): 24 s on 4 vCPUs (AMD EPYC 9R45).", "Together these used 17 vCPU-minutes."]}}